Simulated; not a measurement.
{"formula": "Fe2Te4O11", "space_group": "P2_1/c", "property": "electronic permittivity and Born charges", "method": {"name": "HSE06 perturbation theory, with the ions held, on the structure from r²SCAN+U (U = 2.5 eV on Fe), in its magnetic order", "program": "dft", "known_error": "In our tests of HSE06 on 15 magnetic insulators, beside four in which it gave no value or didn't finish, the electronic permittivity was typically 6% from the measured one, and no crystal's mean error was much over 10%, except in two compounds of Eu, whose values were 20 and 51% too high."}, "notes": ["The indices and the reflectance, at normal incidence, hold well below the gap and above the vibrations, and the polarisability is by Clausius and Mossotti's relation. A single permittivity is a mean over directions, and the single index and the reflectance follow from the mean electronic permittivity. The principal indices are listed lowest first, and the birefringence is their spread.", "Tensors have x along a and y in the plane of a and b, and a Born tensor is that of the atom at its site's listed position, with a row for each direction of the field. An element's sites are numbered in the structure's order.", "The structure's stability wasn't tested in HSE06.", "The values leave out spin–orbit coupling.", "The remaining notes are on the crystal's structure and ground state.", "In our tests on oxides, the gap in r²SCAN with a U missed measured ones by 0.5 eV on average, and was about as often too wide as too narrow.", "r²SCAN+U can choose the wrong magnetic order, or give one to a crystal that really has none."], "structure": {"cell": {"a": 11.861, "b": 6.981, "c": 14.198, "beta": 123.17}, "sites": [["Fe", "4e", 0.1143, 0.2462, 0.3714], ["Fe", "4e", 0.285, 0.5451, 0.5986], ["Te", "4e", 0.0025, 0.2409, 0.523], ["Te", "4e", 0.2284, 0.7005, 0.3364], ["Te", "4e", 0.3753, 0.2048, 0.3653], ["Te", "4e", 0.3991, 0.1018, 0.6469], ["O", "4e", 0.0451, 0.7437, 0.2721], ["O", "4e", 0.0701, 0.0625, 0.4607], ["O", "4e", 0.0947, 0.0804, 0.9734], ["O", "4e", 0.164, 0.7231, 0.6134], ["O", "4e", 0.2063, 0.0756, 0.8228], ["O", "4e", 0.2431, 0.0653, 0.3722], ["O", "4e", 0.278, 0.7094, 0.4853], ["O", "4e", 0.2933, 0.1791, 0.2071], ["O", "4e", 0.3653, 0.1732, 0.0632], ["O", "4e", 0.4553, 0.6767, 0.7096], ["O", "4e", 0.4744, 0.5374, 0.8951]], "relaxed_in": "r²SCAN+U (U = 2.5 eV on Fe)", "starting_structure": "a measured one from the Crystallography Open Database"}, "values": {"electronic_permittivity": 4.47, "refractive_index": 2.11, "principal_refractive_indices": [2.08, 2.126, 2.137], "birefringence": 0.057, "reflectance_below_the_gap": 0.128, "electronic_polarisability_Å3_per_formula_unit": 31.5, "electronic_permittivity_tensor": [[4.51, 0, -0.04], [0, 4.57, 0], [-0.04, 0, 4.34]], "born_charges_e": [{"site": "Fe1", "mean": 3.73, "tensor": [[4.39, -0.12, -0.38], [0.32, 2.81, 0.1], [-0.35, 0.14, 3.99]]}, {"site": "Fe2", "mean": 4.1, "tensor": [[4.0, -0.16, 0.52], [-0.22, 4.22, 0.44], [0.55, -0.91, 4.08]]}, {"site": "Te1", "mean": 4.17, "tensor": [[4.24, 0.43, 0.27], [0.05, 5.62, -0.41], [0.05, -0.18, 2.64]]}, {"site": "Te2", "mean": 4.24, "tensor": [[2.64, 0.09, -0.12], [0.23, 5.45, -0.07], [0.27, -0.17, 4.61]]}, {"site": "Te3", "mean": 4.52, "tensor": [[5.57, -1.71, -0.63], [-1.11, 4.12, -0.8], [-0.68, -0.35, 3.88]]}, {"site": "Te4", "mean": 4.04, "tensor": [[4.49, -1.43, -0.14], [-1.69, 3.65, 0.19], [-0.14, 0.09, 3.97]]}, {"site": "O1", "mean": -2.0, "tensor": [[-2.13, 0.17, -0.88], [0.65, -1.07, 0.47], [-1.59, 0.18, -2.79]]}, {"site": "O2", "mean": -2.28, "tensor": [[-2.24, -0.49, 0.69], [-0.27, -3.33, -0.23], [0.49, 0.39, -1.28]]}, {"site": "O3", "mean": -2.44, "tensor": [[-2.65, 0.33, 0.46], [0.28, -2.95, 0.14], [0.2, 0.52, -1.71]]}, {"site": "O4", "mean": -2.08, "tensor": [[-2.31, 0.79, -0.76], [0.86, -1.72, 0.14], [-0.28, 0.06, -2.2]]}, {"site": "O5", "mean": -2.52, "tensor": [[-2.32, -0.55, 0.08], [0.15, -4.13, -0.45], [0.07, -0.06, -1.11]]}, {"site": "O6", "mean": -2.34, "tensor": [[-3.14, -0.09, 0.01], [0.2, -2.78, -0.18], [0.58, 0.05, -1.11]]}, {"site": "O7", "mean": -2.21, "tensor": [[-1.42, -0.33, 0.38], [-0.33, -1.6, 0.26], [1.16, 0.72, -3.6]]}, {"site": "O8", "mean": -2.28, "tensor": [[-2.0, -0.4, 0.91], [-0.32, -1.72, 0.32], [0.39, -0.49, -3.12]]}, {"site": "O9", "mean": -2.08, "tensor": [[-1.65, -0.97, -0.05], [-0.5, -2.59, -0.15], [0.23, -0.81, -2.0]]}, {"site": "O10", "mean": -2.22, "tensor": [[-2.12, -0.44, -0.58], [-0.61, -1.58, -0.18], [-1.16, 0.2, -2.95]]}, {"site": "O11", "mean": -2.36, "tensor": [[-3.35, -1.54, 0.21], [-1.68, -2.42, 0.08], [0.21, -0.29, -1.3]]}]}, "ground_state": {"method": "r²SCAN+U", "program": "dft", "energy_above_hull_meV_per_atom": 0, "magnetic_order": "antiferromagnetic"}, "run_times": {"this_property": ["HSE06 single point (136 atoms, 4 k-points, spin-polarised): 26 min on 16 vCPUs (Intel Xeon).", "HSE06 DFPT permittivity and Born charges with their ground state (136 atoms, 4 k-points, further k-points of its own for the field's response, spin-polarised): 2.3 h on 32 vCPUs (Intel Xeon).", "Together these used 79 vCPU-hours."]}}